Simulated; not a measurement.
{"what": "The least recoil energy that knocks ZrBr₂ off a surface, as in sputtering and in the ion step of plasma atomic layer etching", "surface": "bare monoclinic ZrO₂(-111), then modified (O replaced by 2 Br: 7 in the cell, or 5.3 per nm²)", "kick": "It's given to the group ZrBr₂, led by its Zr, along the outward normal. All its atoms get the same velocity, whereas a real collision usually hits one. Of a recoil of the Zr alone, only 36% would be the motion of the group as a whole, so its threshold could be quite different.", "series": "Other records change the material, its ending, the modifier, its coverage, the kicked atoms or the angle.", "method": "Born–Oppenheimer molecular dynamics in plane-wave PAW DFT, with r²SCAN in VASP, a cutoff of 400 eV and no dipole correction. It has Γ alone, Gaussian smearing of 0.08 eV, whose free energy it follows, and the PAW files Br, O and Zr_sv.", "search": "The kicked atoms are given one common velocity, and the rest start still, at 0 K. Velocity Verlet moves them on VASP's forces, with no thermostat and a time step that keeps each move under about 0.1 Å. As bonds stretch, the electrons are solved again from spin-polarised starts, and a lower state is taken. A trial near the threshold then goes back to about where that state became the lower. The energy that it still gains is added to the outward motion of the kicked atoms and their ligands. A trial ends once the leading atom has turned back, or has come clear, with whatever it carries, by 2.5 Å more than the covalent radii's sum and at least 4 Å, or by 0.8 Å less once it's over the whole slab and pulled by under 0.2 eV/Å. One that does neither in 1.6 ps or 700 steps, or that nears the slab's next image, counts as not leaving. One that is clear counts as leaving if it has energy to spare. That is its kinetic energy along the normal, less the binding that remains and the numerical drift of the total energy, of which a hot molecule, or one with atoms that weren't kicked, is charged only its rise's share. The binding comes from the slab and the fragment calculated apart, each neutral and as it stands. Kicks are tried until one that takes it off and one that doesn't lie within 6%. That assumes that a stronger kick never does less, which can fail where the atom runs into others or can take them with it. Where that seemed likely, a weaker kick was tried too.", "limits": "This is one site and one direction, and counts only the first flight. What leaves is taken to be neutral, and the electrons stay in their lowest state that was found. Their total spin is free to change, which a real flight may be too quick for, and would then cost more. There are no vibrations, which would spread the threshold, and no spin–orbit coupling, which would lower it for a heavy open-shell atom. It isn't the ion energy at which sputtering begins, since an ion passes on only part of its energy, and that has to be turned outwards.", "check_against_measurements": "Three thresholds in r²SCAN were checked against electron-beam damage. A threshold's largest part is the energy to free an atom, which was checked by 24 elements' cohesive energies, without zero-point or spin–orbit terms. In r²SCAN those are a mean of 0.36 eV (6%) off, and the differences between elements 0.51 eV (25%), of which 94% have the right sign. The three thresholds meet the marks that were set beforehand, and those differences miss theirs, of 20%. Neither check has a surface of this sort, so it's unchecked.", "slab": "Zr₃₆Br₁₄O₆₅, over 133 Å². The slab was cut from the bulk crystal, with 3 trilayers, of which the lowest is held. Its back is bare and relaxed. The modified layer is the lowest, in r²SCAN+rVV10 in our DFT code, of those that learned potentials proposed after 12,518 trial structures. A plasma leaves a layer that is less ordered, and often thicker. Its lattice is r²SCAN+rVV10's, from our DFT code. Its free atoms were relaxed in r²SCAN in VASP, to a largest force of 0.04 eV/Å.", "threshold_in_r²SCAN": {"eV": 11.8, "between_eV": [11.41, 12.04], "found": "where the spare energy vanishes, by interpolation", "the_Zr_leaves_just_above_it_as": "ZrBr₃O"}, "doubts": ["Some of these results are doubtful; see the notes after them."], "the_kicked_atoms": {"about": "In r²SCAN, before the kick. Bonds are judged by distance, up to 1.25 times the covalent radii's sum, but none is counted between a compound's cations, and only one for an H on a non-metal. Bader's charges scatter by about 0.1 e between like atoms.", "kicked_mass_Da": 251.0, "depth_of_the_Zr_under_the_highest_atom_Å": 1.93, "bonds_to_the_rest_Å": {"Zr–O": [2.03, 2.16], "Zr–Br": [2.61, 3.59]}, "bonds_within_the_group_Å": {"Zr–Br": [2.48, 2.52]}, "Bader_charges_e": {"the_kicked_Zr": 2.34, "the_whole_group": 1.23, "mean_of_the_atoms_that_hold_it": {"Br": -0.61, "O": -1.29}}, "the_slab's_gap_on_these_k_points_eV": 2.87}, "frozen_removal_energy": {"about": "The energy to take the kicked atoms far away with every atom frozen, theirs and the slab's, as single points on the r²SCAN structure. The slab and the free atoms are each neutral, and each the lowest that a few starting spins led to. The other methods start from r²SCAN's electronic states, and only rVV10 has long-range dispersion. Nothing relaxes, so it's more than a desorption energy.", "eV": {"r²SCAN": 10.91, "r²SCAN+rVV10": 11.38, "PBEsol": 11.05, "RPBE": 9.38, "HSE06": 10.82}, "the_methods": "agree that it costs energy", "spread_eV": 2.0, "spread_%_of_r²SCAN's": 18.3, "moments_in_r²SCAN_μB": {"free ZrBr₂": 2, "the slab that is left": 2.0}}, "trials_in_r²SCAN": [{"kick_eV": 11.41, "outcome": "ZrBr₃O comes clear, but would fall back", "after_fs": 334, "steps_calculated": 113, "highest_rise_of_the_group's_centre_Å": 4.98, "binding_that_remains_eV": 1.94, "spare_eV": -0.71, "drift_of_the_total_energy_%_of_the_kick": 3.7}, {"kick_eV": 12.04, "outcome": "ZrBr₃O leaves", "after_fs": 310, "steps_calculated": 107, "highest_rise_of_the_group's_centre_Å": 5.2, "kinetic_energy_along_the_normal_eV": 2.5, "binding_that_remains_eV": 1.76, "spare_eV": 0.53, "drift_of_the_total_energy_%_of_the_kick": 3.2}, {"kick_eV": 12.7, "outcome": "ZrBr₃O leaves", "after_fs": 305, "steps_calculated": 108, "highest_rise_of_the_group's_centre_Å": 5.48, "kinetic_energy_along_the_normal_eV": 3.21, "binding_that_remains_eV": 1.87, "spare_eV": 1.08, "drift_of_the_total_energy_%_of_the_kick": 3.6}, {"kick_eV": 15.57, "outcome": "ZrBr₃O leaves", "after_fs": 254, "steps_calculated": 101, "highest_rise_of_the_group's_centre_Å": 5.69, "kinetic_energy_along_the_normal_eV": 5.59, "binding_that_remains_eV": 1.63, "spare_eV": 3.78, "drift_of_the_total_energy_%_of_the_kick": 1.9}], "the_slowest_flight_that_left": {"about": "In r²SCAN, after the kick of 12.04 eV. The rise, the kinetic energy and the pull are along the normal, for the centre of mass of the kicked atoms with any ligands that hung on them, less any that have broken away. Their moment is that within the PAW spheres, which hold only part of it.", "columns": ["fs", "rise_Å", "kinetic_energy_eV", "the_cell's_potential_energy_eV", "pull_back_eV_per_Å", "moment_μB"], "rows": [[16.96, 0.51, 10.89, 1.01, 3.58, 0.0], [34.95, 1.0, 8.97, 2.15, 3.94, 0.0], [55.49, 1.51, 7.11, 2.92, 2.55, 0.0], [79.11, 2.06, 6.57, 4.08, 3.47, 0.0], [103.11, 2.54, 4.12, 5.03, 5.0, 0.0], [132.22, 3.03, 3.43, 5.42, 3.48, 0.0], [167.42, 3.53, 2.6, 6.22, -3.36, 0.0], [202.58, 4.01, 2.05, 5.74, -0.57, 0.0], [245.78, 4.53, 1.54, 6.29, -1.13, 0.0], [292.1, 5.02, 1.4, 5.99, 0.1, 0.0]], "hardest_pull_eV_per_Å": 5.56, "at_a_rise_of_Å": 2.37, "as_ZrBr₃O_comes_clear": {"angle_from_the_normal_deg": 20, "kinetic_energy_of_its_sideways_motion_eV": 0.34, "kinetic_energy_of_its_rotation_and_vibration_eV": 0.95, "kinetic_energy_of_the_slab_eV": 2.22, "largest_move_of_an_atom_of_the_slab_Å": 2.1}}, "tests_of_the_method": {"The frozen removal energy in r²SCAN on a shifted 2×2 mesh": {"eV": 10.92, "difference_eV": 0.01, "difference_%": 0.1}}, "structure": {"about": "In Å, with atoms counted from 0.", "cell": [[11.97, 0.0, 0.0], [-4.981, 11.115, 0.0], [0.0, 0.0, 26.6]], "symbols": ["O", "O", "O", "O", "O", "O", "O", "O", "O", "Zr", "Zr", "Zr", "O", "O", "O", "Zr", "Zr", "Zr", "Zr", "Zr", "Zr", "O", "O", "O", "Zr", "Zr", "Zr", "O", "O", "O", "O", "O", "O", "O", "O", "O", "O", "O", "O", "O", "O", "O", "O", "O", "O", "Zr", "Zr", "Zr", "O", "O", "O", "Zr", "Zr", "Zr", "Zr", "Zr", "Zr", "O", "O", "O", "Zr", "Zr", "Zr", "O", "O", "O", "O", "O", "O", "O", "O", "O", "O", "O", "O", "O", "O", "O", "O", "Zr", "Zr", "Zr", "O", "O", "Zr", "Zr", "Zr", "Zr", "Zr", "Zr", "O", "O", "Zr", "Zr", "Zr", "O", "O", "O", "O", "O", "Br", "O", "Br", "Br", "Br", "Br", "Br", "Br", "Br", "Br", "Br", "Br", "Br", "Br", "Br"], "positions": [[-3.298, 10.642, 2.0], [2.352, 6.937, 2.0], [8.003, 3.232, 2.0], [5.032, 4.147, 2.446], [10.682, 0.442, 2.446], [-0.619, 7.852, 2.446], [4.436, 0.532, 2.537], [5.106, 7.942, 2.537], [-1.214, 4.237, 2.537], [-1.773, 9.757, 2.899], [3.877, 6.052, 2.899], [9.528, 2.347, 2.899], [2.582, 4.364, 2.926], [8.232, 0.659, 2.926], [-3.069, 8.069, 2.926], [3.832, 2.599, 3.155], [4.501, 10.009, 3.155], [-1.819, 6.304, 3.155], [0.657, 3.833, 3.431], [6.307, 0.128, 3.431], [6.976, 7.538, 3.431], [1.8, 2.027, 3.142], [2.47, 9.437, 3.142], [8.12, 5.732, 3.142], [0.589, 0.353, 3.428], [1.258, 7.762, 3.428], [6.909, 4.058, 3.428], [5.876, 2.143, 3.948], [6.546, 9.553, 3.948], [0.226, 5.848, 3.948], [0.108, 9.667, 4.149], [5.758, 5.962, 4.149], [-0.562, 2.257, 4.149], [-2.708, 10.508, 4.498], [2.943, 6.803, 4.498], [8.593, 3.098, 4.498], [3.82, 2.99, 5.2], [4.416, 10.283, 5.14], [-1.886, 6.707, 5.138], [1.009, 3.956, 5.532], [6.698, 0.172, 5.484], [7.337, 7.578, 5.516], [0.252, 0.332, 5.75], [0.913, 7.742, 5.693], [6.573, 4.002, 5.76], [5.587, 2.009, 6.009], [6.261, 9.475, 6.079], [-0.173, 5.818, 6.082], [4.25, 0.493, 6.171], [4.948, 7.87, 6.382], [-1.429, 4.173, 6.244], [0.387, 9.685, 6.249], [6.039, 6.001, 6.33], [-0.298, 2.317, 6.318], [-2.716, 11.003, 6.54], [2.946, 7.318, 6.526], [8.595, 3.563, 6.511], [-1.515, 9.163, 6.652], [4.084, 5.444, 6.595], [9.734, 1.732, 6.556], [2.714, 3.942, 6.758], [8.501, 0.087, 6.751], [-2.85, 7.585, 6.81], [1.824, 1.959, 7.014], [2.361, 9.282, 7.177], [8.1, 5.619, 7.105], [1.634, 5.781, 7.259], [7.342, 1.852, 7.252], [-3.973, 9.366, 7.219], [5.315, 10.448, 7.634], [-1.178, 6.597, 7.676], [6.072, 6.309, 8.518], [-0.297, 2.729, 8.385], [-2.707, 11.129, 8.649], [3.321, 7.3, 8.75], [8.578, 3.627, 8.659], [2.243, 3.885, 8.788], [8.188, -0.055, 8.826], [-3.172, 7.49, 8.931], [1.523, 1.928, 9.177], [2.195, 9.14, 9.491], [7.921, 5.531, 9.258], [0.191, 0.349, 9.966], [0.759, 7.666, 9.127], [1.899, 5.818, 9.474], [7.718, 1.86, 9.435], [-3.555, 9.62, 9.768], [0.518, 1.062, 12.141], [5.233, 10.759, 9.686], [-1.133, 7.032, 9.779], [6.469, 8.983, 9.594], [0.1, 5.264, 10.011], [-2.223, 9.074, 12.782], [5.14, 7.454, 9.889], [-1.221, 3.535, 10.128], [-1.843, 8.763, 10.681], [9.642, 1.686, 9.985], [1.422, -0.867, 11.797], [0.499, 2.671, 10.851], [-2.305, 5.349, 10.207], [-1.604, 3.035, 12.758], [4.086, 9.16, 10.263], [4.933, 3.021, 8.436], [-1.562, -0.489, 12.559], [1.856, 7.757, 11.79], [6.995, 0.243, 11.504], [3.985, 5.274, 11.128], [-4.975, 3.671, 11.22], [-1.268, 6.646, 12.801], [-3.76, 8.555, 14.714], [-0.412, 10.34, 13.903], [1.33, 1.434, 14.48], [3.193, 1.636, 11.299], [0.161, 10.708, 8.861], [7.096, 6.915, 11.674]], "held_atoms": [0, 1, 2, 3, 4, 5, 6, 7, 8, 9, 10, 11, 12, 13, 14, 15, 16, 17, 18, 19, 20, 21, 22, 23, 24, 25, 26, 27, 28, 29, 30, 31, 32, 33, 34, 35], "kicked_atoms": [92, 109, 110], "direction_of_the_kick": [0, 0, 1], "moves_of_over_0.2_Å_by_the_end_of_the_trial_at_12.04_eV": {"O 73": [0.24, 0.03, -0.03], "O 76": [0.03, -0.13, 0.16], "O 77": [0.07, -0.15, 0.11], "O 78": [-0.04, -0.16, -0.17], "Zr 79": [-0.12, -0.17, 0.11], "Zr 80": [0.05, -0.19, 0.1], "O 82": [0.06, -0.2, -0.22], "Zr 85": [0.13, -0.13, 0.14], "Zr 86": [0.04, -0.09, -0.39], "Zr 87": [-0.06, 1.04, 0.9], "Zr 88": [0.07, -0.19, -0.04], "Zr 92": [-0.92, 0.53, 5.47], "O 95": [-0.09, -0.03, -0.32], "O 96": [0.12, -0.12, 0.15], "O 97": [-0.33, 1.04, 6.18], "O 98": [0.01, -0.01, 0.24], "Br 100": [-0.21, 0.47, 0.31], "O 101": [0.06, -0.16, 0.16], "Br 103": [0.88, 0.2, 0.44], "Br 104": [-0.54, -0.19, 0.01], "Br 105": [0.07, -0.16, 0.17], "Br 106": [-0.06, -0.01, 0.2], "Br 108": [-1.06, 2.1, 3.16], "Br 109": [-1.01, -0.61, 4.97], "Br 110": [-0.44, 0.09, 5.13], "Br 111": [-0.05, 2.05, 0.46], "Br 112": [-0.69, -1.05, 0.94], "Br 113": [0.18, -0.09, 0.0], "Br 114": [0.17, -0.11, 0.0]}}, "notes_on_the_results": {"doubts": ["At 12.04 eV, ZrBr₃O came clear with no moment, though it has an odd number of electrons when neutral. So it's probably an ion there, and the binding that remains, 1.76 eV (15% of the kick), includes the cost of making it neutral. As an ion, it may leave after a weaker kick."]}, "run_times": ["r²SCAN relaxation in VASP (115 atoms): 1,312 s on 32 vCPUs (AMD EPYC).", "single point in VASP (r²SCAN), 8 runs (110 to 115 atoms): 138 to 2,369 s each on 32 vCPUs (AMD EPYC, Intel Xeon).", "single points of a free atom or molecule in VASP, in several spin states (r²SCAN), 5 runs (3 to 5 atoms): 248 to 522 s each on 16 vCPUs (AMD EPYC, Intel Xeon).", "a leg of a r²SCAN trajectory in VASP, 15 runs (115 atoms): 725 to 10,468 s each on 32 vCPUs (AMD EPYC, Intel Xeon).", "single points in VASP (r²SCAN, r²SCAN+rVV10, PBEsol, RPBE), 2 runs (112 to 115 atoms): 362 to 917 s each on 32 vCPUs (AMD EPYC, Intel Xeon).", "single points of a free atom or molecule in VASP, in several spin states (r²SCAN, r²SCAN+rVV10, PBEsol, RPBE) (3 atoms): 658 s on 16 vCPUs (AMD EPYC).", "r²SCAN single point in VASP, with Bader's charges by critic2 (115 atoms): 180 s on 32 vCPUs (AMD EPYC).", "single points in VASP (r²SCAN, HSE06), 2 runs (112 to 115 atoms): 1,419 to 3,013 s each on 32 vCPUs (AMD EPYC, Intel Xeon).", "single points of a free atom or molecule in VASP, in several spin states (r²SCAN, HSE06) (3 atoms): 351 s on 16 vCPUs (Intel Xeon)."]}